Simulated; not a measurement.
{"title": "A matched pair for the selective deposition of Ru: Ru(tmm)(CO)₃, with Hacac as the inhibitor, on Ru(0001) and on ZrO₂", "precursor": "Ru(tmm)(CO)₃ [tricarbonyl(trimethylenemethane)ruthenium]", "inhibitor": "Hacac [acetylacetone (enol)]", "co-reactant": "H₂ [hydrogen]", "series": ["Selective deposition: Ru(tmm)(CO)₃ [tricarbonyl(trimethylenemethane)ruthenium], after each inhibitor, on two surfaces. The first is bare Ru(0001), and the second is hydroxylated monoclinic ZrO₂(-111), with 4.5 bridging OH per nm²", "Selective deposition: Ru(tmm)(CO)₃ [tricarbonyl(trimethylenemethane)ruthenium], after Hacac [acetylacetone (enol)], on two surfaces. The first is bare Ru(0001), and the second is each member in turn"], "method": "Plane-wave PAW DFT, on periodic slabs. Learned potentials quenched any glass and proposed the poses and paths, and r²SCAN+rVV10 refined the lowest, so it gives the structures, bond lengths and charges. The other functionals' energies are single points on those structures, with hybrids only where the slab has a gap. A lower pose or path may exist, and only a few sorts of first reaction were searched. On a layer those were up to three sorts at what is left of the surface, and one attack on the inhibitor.", "known_errors": "Such calculations failed our test of whether they predict a measured selectivity. A kinetic rule, which we fixed beforehand, turned their energies into a call of growth on one surface, on the other, or with no selectivity. It was right for 22 of 50 published cases (44%), where always saying “no selectivity” is right for 25. Of the 25 selective cases it got 6 and had 3 backwards, and it called 9 of the other 25 selective. Where all the functionals agreed it was right for 19 of 38. On 24 further cases it got 11, as does that same guess. This tests the slabs, the energies and that rule together, and says nothing of any one energy's accuracy. The simpler comparisons of rates that are given here weren't tested themselves, and neither they nor the methods' agreement should be read as a forecast of whether or where a film grows. Each surface is one small, ideal patch, which is taken to stay as it is. A rate is that of the most reactive site that was found, however scarce, so a face with few such sites can seem as reactive as one with many. Steps, grain boundaries, dirt, later reactions, the precursor's decomposition in the gas and the growth of nuclei are left out, so a ratio of first steps' rates isn't a film's selectivity. This method's transition states missed our check against measurements: r²SCAN+rVV10 put 18 of 19, mostly of small molecules on silicon and metals, lower against the gas than experiments do, and was off by 0.38 eV on average (76% of their mean size, or 3.7 decades in a rate at 250 °C), and rev-vdW-DF2 by 0.30 eV (59%). A second check judged r²SCAN+rVV10's mean errors by pass marks that we fixed beforehand. Its measurements are mostly of small molecules, and its desorptions mostly of weakly bound ones, near 200 K. The 55 free-energy barriers to desorption from metals were 22% off, mostly too high, which passes, but is no better than guessing one value for all (rev-vdW-DF2 was 30% off, mostly too low, and misses). Without Au and Ag r²SCAN+rVV10's error is 32%, which would miss. The 31 on bare oxides and graphite were 18% off, which passes (rev-vdW-DF2 was 29% off, and misses). The 20 prefactors of desorption were 1.5 decades off, mostly too high, which only just passes, but is no better than guessing one value for all. The 16 free-energy barriers to a first reaction on metals were 26% off, mostly too low, which misses (rev-vdW-DF2 was 26% off, mostly too low, and misses). The 14 free-energy barriers to a layer's decomposition on metals were 51% off, mostly too high, which misses, and is no better than guessing one value for all (rev-vdW-DF2 was 50% off, and misses). The worst was four times too high, in a perfect layer that left its fragments no free site, and 3 more layers gave no value. The 10 chances that a precursor reacts at a collision were 4.2 decades off, too high in 8, which misses, and is no better than guessing one value for all (rev-vdW-DF2 was 4.0 decades off, too high in 8, and misses). About half of those references are our estimates from the dose that saturates a face, whereas the calculation is for its best site. The 12 chances that H₂ or CH₄ reacts at a collision with a metal were 1.6 decades off, too high in 12, which passes (rev-vdW-DF2 was 1.0 decades off, too high in 10, and passes). The 43 full layers' densities were 27% off, which misses. On metals the outcome was right for 42 of 43 molecules that react on heating, and 18 of 27 that leave whole, which misses. Another 5 of its slowest cases hadn't ended. No rate was checked for a precursor of Mo, Ru or Hf, on a native oxide, or for any precursor on a layer.", "definitions": "Energies are electronic ones, in eV, with no zero-point term. A binding energy, a top and a reaction energy count from the surface and the molecule apart, and are negative where they lie lower. A reaction's top is its highest saddle, or what stands in for one, and its products may lie higher still. Its barrier is that top above the whole molecule's bound state, as it's given. No barrier was searched between that state and the gas or a path's start, so the desorption barrier is taken as the binding's size. A reaction's values are those of the site where its path was followed, and its product may lie lower at another. A table of the fastest reaction's rates takes each method's own fastest at each temperature. But on a layer each reaction's way in from the gas was followed too, and gives the top where it's the harder step. A layer's loss counts from the intact layer, with any co-reactant apart. It's that of one of the better-held molecules, so a weaker one may go sooner, and the last ones later. A method that has no value for it is given r²SCAN+rVV10's in the fates. Those and the uptakes are a freshly dosed layer's, before any co-reactant. A star marks what is bound to the surface, and ·H a molecule or ligand that has taken up a hydrogen.", "rates": {"about": "Rates are by transition-state theory, from each named method's energies on r²SCAN+rVV10's structures, with a value for each temperature. The spread is the range of the methods' logarithms. rev-vdW-DF2 and optB88-vdW are close kin, so their agreement shows little. Gases are ideal, with their translation, rigid rotation, symmetry number and spin. Calculated vibrations are r²SCAN+rVV10's harmonic ones, of the whole molecule and of the surface's light atoms that it engages. A small imaginary one counts as real, and any under 50 cm⁻¹ is raised to that. Estimated vibrations come from a rule of ours, which turns a gas's rigid motions into soft vibrations and is fitted to calculated ones, so their prefactors are only typical ones. On 919 calculated states, most of them outside that fit, it misses the free energy's thermal part by 12% on average (about 13-fold in a rate at 280 °C), and by far more with bulky ligands, so it's shifted to match a like calculated state where there is one. For a bulky precursor that is bonded or reacting on an insulator's layer, that shift instead comes from fits of ours to how tightly its structure is held, made on about 4,000 calculated states. With each face left out in turn, they miss those states' thermal part by 5% on average (about threefold in a rate at 250 °C). They're less sure in the most crowded states, and at a top that is no saddle. On a conductor's layer the same fits are used, and are less sure, since they were made on insulators. They're corrected there by half of their mean miss on the clean face, for that precursor or else for others. Every site is taken to cover 0.2 nm², to match the calculated one, to ignore its neighbours and to trap each molecule that strikes it while it's empty. Desorption follows from that by detailed balance. “At once” marks a constant over kT/h, about 10¹³ s⁻¹, where this theory fails and no spread is given. A reaction's rate is how fast an unreacted site is converted for good, if that were its only reaction. A product can fall back until its by-product leaves, or until a further step uses it up, which is assumed to take a second. Only the time that a site spends unreacted is counted, unless a reaction's note says otherwise, so a rate can exceed that step's. A reaction with no barrier, whose product lies below the bound molecule, is taken straight from the gas, with no wait as that molecule, so its rate is an upper limit. A layer's group that leaves as a molecule counts as lost only once it's in the gas. An H atom that splits off an arriving molecule on a metal is assumed not to return. The rate includes the wait for a molecule, so it can't exceed the collisions, and methods that all reach that limit may still differ on the barrier. Tunnelling, other conformers and a weakly bound molecule's free gliding are left out, so the spread isn't the whole error. These are single steps on an ideal face, and not rates of growth.", "celsius": [150, 250, 350], "pressures_Pa": {"precursor": 10, "inhibitor": 100, "co-reactant": 100}}, "surfaces": {"Ru(0001)": {"is": "bare Ru(0001)", "work_function_eV": {"r²SCAN+rVV10": 5.15}}, "ZrO₂": {"is": "hydroxylated monoclinic ZrO₂(-111), with 4.5 bridging OH per nm²", "note": "Every OH bridges two Zr, whereas half of those on the like face of HfO₂ are terminal, so the two differ in their sites as well as their cation.", "slab's_band_edges_from_the_vacuum_eV": {"r²SCAN+rVV10": {"highest_filled": -6.52, "lowest_empty": -2.09}, "HSE06-D3(BJ)": {"highest_filled": -7.22, "lowest_empty": -1.67}}}}, "precursor_on_the_clean_surfaces": {"Ru(0001)": {"doubts": ["Some of these results are doubtful; see the notes after them."], "whole_molecule": {"held_by": "10 bonds between its C and the face's Ru, 3 bonds between its Ru and the face's Ru and 1 bond between its O and the face's Ru", "shortest_distances_Å": {"its C to the face's Ru": 2.0, "its Ru to the face's Ru": 2.66, "its O to the face's Ru": 2.19}, "its_most_stretched_bond": "Ru–C, by 61%", "bader_charge_of_the_bound_molecule_e": -1.39, "binding_energy_eV": {"r²SCAN+rVV10": -4.17, "rev-vdW-DF2": -3.54, "optB88-vdW": -3.2, "spread": "0.97 eV (23%)"}, "vibrations": "calculated", "desorption": {"log10_prefactor_per_second_at_250_C": 18.9, "log10_rate_constant_per_second": {"r²SCAN+rVV10": [-32.3, -22.5, -15.8], "rev-vdW-DF2": [-24.7, -16.3, -10.7], "optB88-vdW": [-20.7, -13.1, -8.0], "spread": [11.6, 9.4, 7.8]}}}, "fastest_reaction_by_r²SCAN+rVV10_at_250_C": {"equation": "Ru(tmm)(CO)₃ → C₇H₅O₃Ru* + H*, by C–H scission", "doubts": ["Its top is the highest structure on the lowest way through all that DFT's search calculated, and may be no true saddle.", "Some of these results are doubtful; see the notes after them."], "sort": "scission of one of its C–H bonds", "lengths_at_its_top_Å": {"C–H, parting": 1.57}, "bader_charge_of_the_gas's_atoms_at_its_end_e": -1.74, "reaction_energy_eV": {"r²SCAN+rVV10": -4.55, "rev-vdW-DF2": -3.88, "optB88-vdW": -3.49, "spread": "1.06 eV (23%)"}, "vibrations": "calculated", "log10_prefactor_per_second_at_250_C": 13.1, "notes_on_the_results": {"doubts": ["An approximate top stands in for its transition state, so its rate is rough."]}}, "other_reactions": [{"equation": "Ru(tmm)(CO)₃ → Ru(tmm)(CO)₂* + CO*", "doubts": ["Some of these results are doubtful; see the notes after them."], "r²SCAN+rVV10": {"reaction_energy_eV": -4.26}, "notes_on_the_results": {"doubts": ["At 250 °C its product mostly falls back.", "Its top has no imaginary vibration among the atoms that were moved, so it's very flat, or needs more of the face to move.", "Its reaction energy is that of a lower form of the product, to which no way was calculated."]}}], "notes_on_the_results": {"doubts": ["The bound molecule has a bond far longer than in the gas (Ru–C, by 61%), so it's only loosely called whole. Its binding, and the barriers that count from it, are those of a molecule that has already opened or partly come apart."]}}, "ZrO₂": {"cell": "1.33 nm², 126 atoms before the gas, 1×1 k-points and 540 eV", "whole_molecule": {"held_by": "1 bond between its O and the face's Zr", "shortest_distances_Å": {"its O to the face's Zr": 2.66}, "bader_charge_of_the_bound_molecule_e": -0.01, "binding_energy_eV": {"r²SCAN+rVV10": -0.78, "rev-vdW-DF2": -0.59, "optB88-vdW": -0.81, "HSE06-D3(BJ)": -0.89, "ωB97M-V": -0.82, "spread": "0.30 eV (38%)"}, "vibrations": "calculated", "desorption": {"log10_prefactor_per_second_at_250_C": 17.4, "log10_rate_constant_per_second": {"r²SCAN+rVV10": [9.4, 11.0, 12.0], "rev-vdW-DF2": [11.8, 12.9, "at once"], "optB88-vdW": [9.1, 10.7, 11.8], "HSE06-D3(BJ)": [8.2, 10.0, 11.2], "ωB97M-V": [8.9, 10.6, 11.7], "spread": [3.6, 2.9, null]}}}, "fastest_reaction_by_r²SCAN+rVV10_at_250_C": {"equation": "O–H* + Ru(tmm)(CO)₃ → O–Ru(CO)₃(tmm·H)*", "doubts": ["Some of these results are doubtful; see the notes after them."], "sort": "addition of the face's O–H to its tmm ligand and its Ru", "lengths_at_its_top_Å": {"O–H, parting": 0.97, "H–C, forming": 2.13, "Ru–O, forming": 2.7}, "bader_charge_of_the_gas's_atoms_at_its_end_e": 0.59, "reaction_energy_eV": {"r²SCAN+rVV10": -0.71, "rev-vdW-DF2": -0.53, "optB88-vdW": -0.81, "HSE06-D3(BJ)": -0.79, "ωB97M-V": -0.65, "spread": "0.28 eV (39%)"}, "vibrations": "calculated", "log10_prefactor_per_second_at_250_C": 13.1, "notes_on_the_results": {"doubts": ["By r²SCAN+rVV10 at 250 °C its product mostly falls back, so its rate rests on the assumed further step, and would be higher if that is quicker.", "A path with a saddle 0.37 eV lower was passed over, for its poorer product or its other stages.", "Its reaction energy is that of a lower form of the product, to which no way was calculated."]}}, "other_reactions": [{"equation": "Ru(tmm)(CO)₃ → RuC₇H₆O₃*, with new covalent bonds", "doubts": ["Some of these results are doubtful; see the notes after them."], "r²SCAN+rVV10": {"reaction_energy_eV": -0.58}, "notes_on_the_results": {"doubts": ["At 250 °C its product mostly falls back.", "Its reaction energy is that of a lower form of the product, to which no way was calculated."]}}, {"equation": "Ru(tmm)(CO)₃ → Ru(tmm)(CO)₂* + CO", "r²SCAN+rVV10": {"reaction_energy_with_the_by_product_in_the_gas_eV": 0.45}}]}}, "inhibitor_on_the_clean_surfaces": {"Ru(0001)": {"whole_molecule": {"held_by": "4 bonds between its C and the face's Ru, 2 bonds between its O and the face's Ru and 1 bond between its H and the face's Ru", "shortest_distances_Å": {"its C to the face's Ru": 2.18, "its O to the face's Ru": 2.11, "its H to the face's Ru": 1.83}, "its_most_stretched_bond": "C–H, by 9%", "bader_charge_of_the_bound_molecule_e": -0.6, "binding_energy_eV": {"r²SCAN+rVV10": -2.17, "rev-vdW-DF2": -1.67, "optB88-vdW": -1.52, "spread": "0.65 eV (30%)"}, "vibrations": "calculated", "desorption": {"log10_prefactor_per_second_at_250_C": 20.0, "log10_rate_constant_per_second": {"r²SCAN+rVV10": [-6.1, -1.1, 2.3], "rev-vdW-DF2": [-0.2, 3.7, 6.3], "optB88-vdW": [1.5, 5.1, 7.5], "spread": [7.6, 6.2]}}}, "fastest_reaction_by_r²SCAN+rVV10_at_250_C": {"equation": "Hacac → C₅H₇O₂* + H*, by C–H scission", "doubts": ["Some of these results are doubtful; see the notes after them."], "sort": "scission of one of its C–H bonds", "lengths_at_its_top_Å": {"C–H, parting": 1.39}, "bader_charge_of_the_gas's_atoms_at_its_end_e": -1.01, "reaction_energy_eV": {"r²SCAN+rVV10": -3.0, "rev-vdW-DF2": -2.44, "optB88-vdW": -2.28, "spread": "0.72 eV (24%)"}, "vibrations": "calculated", "notes_on_the_results": {"doubts": ["Its reaction energy is that of a lower form of the product, to which no way was calculated."]}}, "other_reactions": [{"equation": "Hacac → acac* + H*, by O–H scission", "doubts": ["Some of these results are doubtful; see the notes after them."], "r²SCAN+rVV10": {"reaction_energy_eV": -2.68}, "notes_on_the_results": {"doubts": ["Its reaction energy is that of a lower form of the product, to which no way was calculated."]}}]}, "ZrO₂": {"cell": "1.33 nm², 126 atoms before the gas, 1×1 k-points and 540 eV", "whole_molecule": {"held_by": "2 bonds between its O and the face's Zr and 1 hydrogen bond between its H and the face's O", "shortest_distances_Å": {"its O to the face's Zr": 2.39, "its H to the face's O": 2.17}, "bader_charge_of_the_bound_molecule_e": 0.01, "binding_energy_eV": {"r²SCAN+rVV10": -1.27, "rev-vdW-DF2": -1.02, "optB88-vdW": -1.22, "HSE06-D3(BJ)": -1.25, "ωB97M-V": -1.34, "spread": "0.32 eV (25%)"}, "vibrations": "calculated", "desorption": {"log10_prefactor_per_second_at_250_C": 18.5, "log10_rate_constant_per_second": {"r²SCAN+rVV10": [4.6, 7.2, 9.0], "rev-vdW-DF2": [7.6, 9.7, 11.1], "optB88-vdW": [5.1, 7.7, 9.4], "HSE06-D3(BJ)": [4.8, 7.4, 9.2], "ωB97M-V": [3.7, 6.6, 8.5], "spread": [3.9, 3.1]}}}, "fastest_reaction_by_r²SCAN+rVV10_at_250_C": {"equation": "OH* + Hacac → acac* + H₂O (one of its paths)", "sort": "condensation of its O–H with the face's O–H group", "lengths_at_its_top_Å": {"O–H, parting": 0.99, "H–O, forming": 2.07, "Zr–O, forming": 2.38}, "reaction_energy_with_the_by_product_in_the_gas_eV": {"r²SCAN+rVV10": -0.67, "rev-vdW-DF2": -0.53, "optB88-vdW": -0.72, "HSE06-D3(BJ)": -0.85, "ωB97M-V": -0.82, "spread": "0.32 eV (48%)"}, "desorption_barrier_of_the_by_product_eV": {"r²SCAN+rVV10": 0.63, "rev-vdW-DF2": 0.58, "optB88-vdW": 0.6, "HSE06-D3(BJ)": 0.59, "ωB97M-V": 0.53, "spread": "0.10 eV (16%)"}, "vibrations": "calculated and estimated", "log10_prefactor_per_second_at_250_C": 13.4}, "other_reactions": [{"equation": "Hacac → acac* + H*, by O–H scission", "doubts": ["Some of these results are doubtful; see the notes after them."], "r²SCAN+rVV10": {"reaction_energy_eV": -1.81}, "notes_on_the_results": {"doubts": ["At 250 °C its product mostly falls back.", "Its top is a saddle that a separate search of ours found, and wasn't converged again here."]}}, {"equation": "OH* + Hacac → acac* + H₂O (one of its paths)", "r²SCAN+rVV10": {"reaction_energy_with_the_by_product_in_the_gas_eV": -0.37}, "notes_on_the_results": {"doubts": ["No barrier was found."]}}]}}, "inhibitor_layers": {"Ru(0001)": {"form": "a layer of C₅H₇O₂ from Hacac, held by C–Ru and O–Ru bonds (Hacac → C₅H₇O₂* + ½ H₂)", "molecules_in_the_cell": 4, "molecules_per_nm2": 2.5, "height_Å": 4.5, "bonds_to_the_face": {"C–Ru": {"for_each_molecule": 3.0, "mean_Å": 2.25}, "O–Ru": {"for_each_molecule": 1.8, "mean_Å": 2.17}}, "share_of_the_face_hidden_from_above": 0.89, "widest_opening_from_above_Å": 1.5, "widest_opening_with_one_missing_Å": 3.9, "energy_of_adding_the_first_eV": {"r²SCAN+rVV10": -2.35, "rev-vdW-DF2": -1.91, "optB88-vdW": -1.8, "spread": "0.55 eV (23%)"}}, "ZrO₂": {"form": "a layer of C₅H₇O₂ from Hacac, held by O–Zr bonds, in place of some of the face's OH (Hacac + OH* → C₅H₇O₂* + H₂O)", "molecules_in_the_cell": 4, "molecules_per_nm2": 3.0, "height_Å": 4.0, "bonds_to_the_face": {"O–Zr": {"for_each_molecule": 2.2, "mean_Å": 2.23}}, "share_of_the_face_hidden_from_above": 0.89, "widest_opening_from_above_Å": 1.4, "widest_opening_with_one_missing_Å": 3.7, "face's_protons_left_in_the_cell": {"O–H": 2}, "energy_of_adding_the_first_eV": {"r²SCAN+rVV10": -0.98, "rev-vdW-DF2": -0.8, "optB88-vdW": -0.98, "HSE06-D3(BJ)": -1.09, "ωB97M-V": -1.12, "spread": "0.32 eV (33%)"}, "loss_by_heat": {"equation": "C₅H₇O₂* + H* → Hacac", "doubts": ["The step C₅H₇O₂* + H* → Hacac uses up a cell's 2 remaining acidic H, so by itself it can take at most 2 of its 4 molecules, and only thins the layer.", "Some of these results are doubtful; see the notes after them."], "reaction_energy_with_the_by_product_in_the_gas_eV": {"r²SCAN+rVV10": 2.38, "rev-vdW-DF2": 1.96, "optB88-vdW": 2.29, "HSE06-D3(BJ)": 2.32, "ωB97M-V": 2.67, "spread": "0.71 eV (30%)"}, "vibrations": "calculated and estimated", "log10_rate_per_molecule_per_second": {"rev-vdW-DF2": [-16.5, -10.8, -6.9], "optB88-vdW": [-18.6, -12.5, -8.3], "HSE06-D3(BJ)": [-19.6, -13.3, -9.0], "ωB97M-V": [-23.3, -16.3, -11.5]}, "notes_on_the_results": {"doubts": ["A constrained structure stands in for its transition state, so its rate is rough.", "The layer is crowded, in that its weakest molecule gains 0.6 eV less than a lone one in r²SCAN+rVV10. Any one molecule's loss can relieve that, so a fast loss may only thin the layer."]}}, "loss_by_H₂": {"equation": "C₅H₇O₂* + H₂ → Hacac + H*", "doubts": ["Some of these results are doubtful; see the notes after them."], "reaction_energy_with_the_by_product_in_the_gas_eV": {"r²SCAN+rVV10": 2.74, "rev-vdW-DF2": 2.49, "optB88-vdW": 2.85, "HSE06-D3(BJ)": 2.66, "ωB97M-V": 2.87, "spread": "0.38 eV (14%)"}, "vibrations": "calculated", "log10_rate_per_molecule_per_second": {"r²SCAN+rVV10": [-23.6, -18.1, -14.5], "rev-vdW-DF2": [-22.8, -17.6], "optB88-vdW": [-24.7, -18.4, -14.6], "HSE06-D3(BJ)": [-22.9, -17.7, -14.2], "ωB97M-V": [-25.0, -18.7, -14.8]}, "notes_on_the_results": {"doubts": ["The layer is crowded, in that its weakest molecule gains 0.6 eV less than a lone one in r²SCAN+rVV10. Any one molecule's loss can relieve that, so a fast loss may only thin the layer."]}}}}, "precursor_on_a_full_layer": {"Ru(0001)": {"cell": "1.57 nm², with 156 atoms in the slab and its layer, 2×2 k-points and a cutoff of 540 eV", "whole_molecule": {"held_by": "no bond or hydrogen bond, going by distances", "shortest_distances_Å": {"its O to an inhibitor's H": 2.35}, "height_of_its_Ru_above_the_undisturbed_layer's_highest_heavy_atom_Å": 0.3, "bader_charge_of_the_bound_molecule_e": -0.02, "binding_energy_eV": {"r²SCAN+rVV10": -0.61, "rev-vdW-DF2": -0.47, "optB88-vdW": -0.69, "spread": "0.22 eV (36%)"}, "vibrations": "estimated", "desorption": {"log10_prefactor_per_second_at_250_C": 17.6, "log10_rate_constant_per_second": {"r²SCAN+rVV10": [11.6, 12.8, "at once"], "rev-vdW-DF2": ["at once", "at once", "at once"], "optB88-vdW": [10.7, 12.0, 12.9]}}}, "other_reactions": [{"equation": "Ru(tmm)(CO)₃ → C₇H₅O₃Ru* + H*, by C–H scission"}, {"equation": "[C₅H₇O₂]* + Ru(tmm)(CO)₃ → [C₅H₇O₂]Ru(tmm)(CO)₂* + CO, where the inhibitor's group is in square brackets", "r²SCAN+rVV10": {"reaction_energy_with_the_by_product_in_the_gas_eV": 1.05}}]}, "ZrO₂": {"cell": "1.33 nm², with 174 atoms in the slab and its layer, 1×1 k-points and a cutoff of 540 eV", "not_searched": ["The clean face's reaction Ru(tmm)(CO)₃ → RuC₇H₆O₃*, with new covalent bonds wasn't searched here."], "whole_molecule": {"held_by": "no bond or hydrogen bond, going by distances", "shortest_distances_Å": {"its H to an inhibitor's H": 2.18}, "bader_charge_of_the_bound_molecule_e": -0.01, "binding_energy_eV": {"r²SCAN+rVV10": -0.47, "rev-vdW-DF2": -0.42, "optB88-vdW": -0.62, "HSE06-D3(BJ)": -0.5, "ωB97M-V": -0.52, "spread": "0.20 eV (43%)"}, "vibrations": "estimated", "desorption": {"log10_rate_constant_per_second": {"r²SCAN+rVV10": ["at once", "at once", "at once"], "rev-vdW-DF2": ["at once", "at once", "at once"], "optB88-vdW": [11.4, 12.6, "at once"], "HSE06-D3(BJ)": [12.9, "at once", "at once"], "ωB97M-V": [12.7, "at once", "at once"]}}}}}, "precursor_on_a_layer_with_one_molecule_missing": {"Ru(0001)": {"cell": "1.57 nm², with 142 atoms in the slab and its layer, 2×2 k-points and a cutoff of 540 eV", "whole_molecule": {"held_by": "no bond or hydrogen bond, going by distances", "shortest_distances_Å": {"its H to the face's Ru": 2.66}, "height_of_its_Ru_above_the_undisturbed_layer's_highest_heavy_atom_Å": 2.5, "bader_charge_of_the_bound_molecule_e": -0.03, "binding_energy_eV": {"r²SCAN+rVV10": -0.8, "rev-vdW-DF2": -0.64, "optB88-vdW": -0.85, "spread": "0.21 eV (26%)"}, "vibrations": "estimated", "desorption": {"log10_prefactor_per_second_at_250_C": 17.6, "log10_rate_constant_per_second": {"r²SCAN+rVV10": [9.4, 11.0, 12.0], "rev-vdW-DF2": [11.3, 12.5, "at once"], "optB88-vdW": [8.7, 10.4, 11.6], "spread": [2.1, null]}}}, "notes_on_the_results": {"doubts": ["The whole precursor binds more strongly once it has entered between the inhibitors, which is listed as a reaction."]}}, "ZrO₂": {"cell": "1.33 nm², with 162 atoms in the slab and its layer, 1×1 k-points and a cutoff of 540 eV", "doubts": ["Some of these results are doubtful; see the notes after them."], "not_searched": ["The clean face's reaction Ru(tmm)(CO)₃ → RuC₇H₆O₃*, with new covalent bonds wasn't searched here."], "whole_molecule": {"held_by": "no bond or hydrogen bond, going by distances", "shortest_distances_Å": {"its H to an inhibitor's H": 2.16}, "height_of_its_Ru_above_the_undisturbed_layer's_highest_heavy_atom_Å": 1.5, "bader_charge_of_the_bound_molecule_e": -0.03, "binding_energy_eV": {"r²SCAN+rVV10": -0.6, "rev-vdW-DF2": -0.49, "optB88-vdW": -0.76, "HSE06-D3(BJ)": -0.67}, "vibrations": "estimated", "desorption": {"log10_prefactor_per_second_at_250_C": 17.6, "log10_rate_constant_per_second": {"r²SCAN+rVV10": [11.7, 12.8, "at once"], "rev-vdW-DF2": ["at once", "at once", "at once"], "optB88-vdW": [9.8, 11.3, 12.3], "HSE06-D3(BJ)": [10.9, 12.2, 13.0], "ωB97M-V": [10.8, 12.1, 13.0]}}}, "fastest_reaction_by_r²SCAN+rVV10_at_250_C": {"equation": "Ru(tmm)(CO)₃ → Ru(tmm)(CO)₂* + CO", "sort": "loss of its CO to the gas", "lengths_at_its_top_Å": {"Ru–C, parting": 2.68, "Ru–O, forming": 2.39}, "reaction_energy_with_the_by_product_in_the_gas_eV": {"r²SCAN+rVV10": 1.17, "rev-vdW-DF2": 1.44, "optB88-vdW": 1.03, "HSE06-D3(BJ)": 1.08, "ωB97M-V": 1.01, "spread": "0.43 eV (37%)"}, "desorption_barrier_of_the_by_product_eV": {"r²SCAN+rVV10": 0.19, "optB88-vdW": 0.23, "HSE06-D3(BJ)": 0.11, "ωB97M-V": 0.2}, "vibrations": "estimated", "log10_prefactor_per_second_at_250_C": 11.6, "notes_on_the_results": {"doubts": ["The search met a form of the layer that lies 0.16 eV below the one that it was given, and its energies count from that."]}}, "other_reactions": [{"equation": "O–H* + Ru(tmm)(CO)₃ → O–Ru(CO)₃(tmm·H)*", "notes_on_the_results": {"doubts": ["At 250 °C its product mostly falls back.", "The search met a form of the layer that lies 0.16 eV below the one that it was given, and its energies count from that."]}}], "notes_on_the_results": {"doubts": ["The search met a form of the layer that lies 0.16 eV below the one that it was given, and its energies count from that.", "D3's coefficients for Ru switch near these structures, by a step of about 0.14 eV for each such atom, so HSE06-D3(BJ)'s values are less sure."]}}}, "comparison": {"about": "These are calculated steps on ideal slabs, and no forecast of whether or where a film grows, even where the methods agree. A rule that we built on such steps called 22 of 50 published cases of selective deposition rightly (44%), where always saying “no selectivity” gets 25. What follows comes from the same states as the rates above. The precursor's uptake is how often an empty site gains it for at least a second. Where the bound molecule stays that long, every collision is assumed to count, less any that a calculated saddle before that state turns back. Otherwise it's the collisions times the chance of its likeliest reaction that leaves its central atom there. It has a range where a product can fall back or carry that atom off, or where the whole molecule, if it ignored its neighbours, would fill most sites but leaves within a second, as the further step that uses that state up takes a second or no time. Where r²SCAN+rVV10 has a by-product leave within that second, its calculated exit is the further step, and gives no range. By our own criterion the inhibitor stays where a lone molecule takes the layer's form within 100 s at 100 Pa, and then can't return to the gas within a second. A form that loses an H to a metal, or an acidic one to a bare metallic nitride's N or a metal's adsorbed O (whose hop to the metal is assumed), stays instead unless it's over 0.2 eV uphill in free energy, with that H adsorbed or gone as H₂ at 0.1 Pa, and always where we lack the H's energy. The layer is then taken to be complete, unless heat removes one of its molecules, or takes one over the top of a scission on a metal (other than a β hydrogen's), within a second, which may only thin it, and the precursor then has no rate. Nor has it where a form that wouldn't last crosses such a top, or loses one of two fragments other than H, sooner than it returns to the gas. Otherwise, where no form stays the surface is taken to be clean, though a few molecules may still break there, and where only another form does, whose layer wasn't calculated, the precursor has no rate. A layer is full by our own cut-off on what a further molecule gains, and a missing molecule's site is as it was before the inhibitor came. Further bonds, cross-links and reactions of a molecule's leftover ligands are left out, and only a few sorts of loss were searched. A form that has given off a by-product is assumed not to return, though on a hydroxylated oxide it might, by taking a neighbouring OH's proton.", "the_inhibitor's_fate": {"Ru(0001)": {"note": "These leave out its decomposition, which has no calculated rate.", "r²SCAN+rVV10": ["stays unless it decomposes", "stays unless it decomposes", "stays unless it decomposes"], "rev-vdW-DF2": ["stays unless it decomposes", "stays unless it decomposes", "stays but may not fill its layer"], "optB88-vdW": ["stays unless it decomposes", "stays unless it decomposes", "stays but may not fill its layer"]}, "ZrO₂": {"r²SCAN+rVV10": ["stays", "stays", "stays"], "rev-vdW-DF2": ["stays", "stays", "stays"], "optB88-vdW": ["stays", "stays", "stays"], "HSE06-D3(BJ)": ["stays", "stays", "stays"], "ωB97M-V": ["stays", "stays", "stays"]}}, "log10_of_the_precursor's_uptake_on_Ru(0001)_over_that_on_ZrO₂": {"without the inhibitor": {"r²SCAN+rVV10": ["5.7 to 10.3", "5.6 to 11.6", "5.5 to 11.1"], "rev-vdW-DF2": ["7.9 to 12.4", "7.3 to 13.4", "6.9 to 12.9"], "optB88-vdW": ["5.9 to 9.1", "5.7 to 10.7", "5.6 to 10.6"], "spread": [3.3, 2.7, 2.3]}}, "at_250_C": {"the inhibitor": "By r²SCAN+rVV10, on Ru(0001) the inhibitor stays unless it decomposes, and on ZrO₂ it stays. On Ru(0001) no rate is given for the layer's loss by heat or H₂. The film's own surface is like Ru(0001), so in this model further doses of the inhibitor would fare on the film as they do there.", "without the inhibitor": "By r²SCAN+rVV10, on Ru(0001) the precursor binds by 4.2 eV and stays, and is assumed to be taken up at every collision, which is an upper limit, as any barrier on its way in is left out. On Ru(0001) its bound state already has a bond far longer than in the gas, and so is partly reacted. On ZrO₂ the precursor is taken up by reacting (O–H* + Ru(tmm)(CO)₃ → O–Ru(CO)₃(tmm·H)*), at about 10^-7 s⁻¹, or at about 10^-1 s⁻¹ if the product of another path (Ru(tmm)(CO)₃ → RuC₇H₆O₃*, with new covalent bonds), which can fall back, is used up at once. On ZrO₂ that reaction may have an easier way than the one that is given, so the rate may be too low. Its calculated uptake is at least tenfold faster on Ru(0001) by all 3 methods."}}, "run_times": {"about": "Measured hours of all the calculations that this pair draws on, most of which other records share. A card is a GPU.", "programs": ["dft", "dft", "PET-MAD-S 1.6.0", "dft-python", "simple-dftd3 1.7"], "r²SCAN+rVV10": {"core_hours": 1747.94}, "rev-vdW-DF2": {"core_hours": 232.83}, "optB88-vdW": {"core_hours": 232.27}, "HSE06-D3(BJ)": {"core_hours": 62.24, "card_hours": 0.25}, "ωB97M-V": {"core_hours": 304.21, "card_hours": 0.59}, "searches, and other runs": {"core_hours": 900.81, "card_hours": 0.39}}}